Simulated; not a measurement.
{"formula": "Ba3Zr2O7", "space_group": "I4/mmm", "property": "point defect", "of": {"defect": "La on Ba's site", "site": ["Ba", "4e", 0, 0, 0.186]}, "method": {"name": "r²SCAN supercell at one k-point, searched from several starting structures in PBEsol, relaxed in VASP, given its energies by single points in our DFT code, corrected for its size, and set against HSE06's band edges", "program": "VASP 6.6.1 for the supercells' structures, with our DFT code for their energies, our DFT code for the band edges and the permittivity, and pydefect 0.10.1 for the correction", "known_error": "Twenty donors' levels were 0.15 eV from measured ones on average, but the seven deeper than 0.1 eV were 0.4 off and the worst 1.4; formation energies were 0.5 eV off for Schottky and Frenkel pairs, nearly all in halides, and a like calculation of neutral oxygen vacancies was 0.8 eV off. All those tests but the oxygen vacancies' had VASP's energies for the supercells, and not our DFT code's. The cells weren't relaxed again in our DFT code, which would usually change the energies only slightly."}, "notes": ["Charges from +1 to −1 were calculated, in a supercell of 108 atoms whose images lie 12.6 Å apart. There, at one mean-value k-point, away from Γ, VASP relaxed eleven defect structures with PBEsol, and then, with r²SCAN, the best at each charge that the defect held. A relaxation stops, often at its first step in the second functional, once it is predicted to gain under 4 meV more in the first or 8 meV in the second, and that gain is counted. One that runs out of steps may have up to 50 meV left. The size correction (after Kumagai and Oba) uses a static permittivity of 24 to 45 by axis. Of two sites it is on the one that is lowest at a charge of +1, by 0.39 eV in PBEsol. Its other charges were started only there, and on another site its levels may differ.", "The remaining notes are on the crystal's structure and ground state.", "The gap in r²SCAN is typically 20 to 30% too narrow, by our tests."], "caution": "Some of these results are doubtful; see the notes after them.", "values": {"host_band_gap_eV": 4.68, "stable_charges": [1, 0], "further_charges_may_be_stable": true, "transition_levels": [{"charges": "+1/0", "above_valence_band_eV": null, "below_conduction_band_eV": null}], "formation_energy_with_fermi_level_at_valence_band_top_eV": {"+1": -3.46, "0": null}, "formation_energy_with_fermi_level_in_mid_gap_eV": -1.11, "growth_for_these_energies": {"favours_the_defect": "most", "chemical_potentials_from_elements_at_0_K_eV": {"La": -0.65, "Ba": 0.0}, "in_equilibrium_with": ["elemental Ba", "solid Ba₄Zr₃O₁₀ from Alexandria", "solid La₂O₃ from the Materials Project"]}, "unpaired_electrons": {"+1": 0, "0": 1}}, "structure": {"cell": {"a": 4.204, "c": 21.853}, "sites": [["Ba", "2a", 0, 0, 0], ["Ba", "4e", 0, 0, 0.186], ["Zr", "4e", 0, 0, 0.4027], ["O", "2b", 0, 0, 0.5], ["O", "4e", 0, 0, 0.307], ["O", "8g", 0, 0.5, 0.0962]], "relaxed_in": "r²SCAN", "starting_structure": "a calculated one from the Materials Project"}, "ground_state": {"method": "r²SCAN", "program": "our DFT code", "energy_above_hull_meV_per_atom": 0, "magnetic_order": "none"}, "notes_on_the_results": {"notes": ["Aligned by the mean electrostatic potential, HSE06's valence-band top lies 0.72 eV below r²SCAN's, and its conduction-band bottom 0.28 eV above r²SCAN's, whose gap is 3.69 eV with the supercell's settings. Unless it is said below, a deep level stays put while those edges move, so its depth changes by that edge's shift.", "The formation energies and levels are from single points in our DFT code with r²SCAN, at the same k-point, on the structures that VASP relaxed: the perfect cell's and the defect's at a charge of +1, and also as the trapped electron distorts it. The elements' energies are our DFT code's too, as the chemical potentials are. The structures, the spins, the orbitals that decide which states count and the relaxation that follows a capture are VASP's. So are r²SCAN's own gap and band edges above.", "It isn't known whether the defect can turn negative.", "At a charge of +1, it has 9 O at 2.48 to 2.91 Å, where Ba had 9 O at 2.64 to 2.98 Å. At a charge of 0 the defect has the localised electron. 85% of its orbital is on one La. The La's 9 bonds to O, of 2.48 to 2.91 Å, change by between −0.11 and +0.29 Å.", "The following capture's numbers are only for information, and aren't settled, since the energy of one of its two charges isn't. At a charge of 0 the defect can capture a hole from the valence-band top, which frees 4.49 eV. The atoms then move, and give 0.86 eV to phonons, so the emission peaks at 3.63 eV. Of that relaxation, 0.33 eV is the correction for the cell's size, mostly for the ions' polarisation beyond it. The motion and its forces are only those within the cell. By the forces that set off that motion, the phonons' mean energy is 49 meV, and so the Huang–Rhys factor is 17. That makes the band 0.48 eV wide at half its height in the cold, and 0.56 eV at 300 K. The two states' parabolas cross 3.9 eV up, which is the classical barrier to capture without light. Any error in HSE06's gap passes into these energies.", "Where La has a partly filled d or f shell, its levels are less sure, since r²SCAN misplaces such a shell. At a charge of −1 the extra electrons spread widely from each of the search's usual starting structures that settled in PBEsol, whose conduction band lies too low. So four distorted starting structures were relaxed again at a k-point where that band lies 0.42 eV higher. None gave a settled structure with those electrons localised in the gap. A DX centre isn't ruled out.", "At a charge of 0 the electron settles on La, whose empty 4f levels r²SCAN puts too low, so that charge's energy and levels aren't settled.", "These numbers aren't settled, and are only for information. With the Fermi level at the valence-band top, the formation energy came out at 1.04 eV at a charge of 0. A localised carrier's energy is from an orbital of the distorted cell without it, and moves with its band edge from r²SCAN to HSE06. Counted from the valence-band top, the runs put the level (+1/0) at 4.49 eV.", "O₂ is taken as no richer than at 1000 K and 1 bar, and all else is at 0 K. With the Fermi level less than 3.46 eV above the valence-band top its energy is below zero, so it would form until it had pushed the Fermi level back.", "Only the nearest neighbours are listed, so longer bonds may be left out. HSE06 often makes so wide a gap too narrow, by a few tenths of an eV or, in the widest, by over 2 eV, so levels may lie further from one edge or both than is given, and one just inside the true gap may be missed. The edges' error also passes into the formation energies of charged states, and of those with a shallow or localised carrier.", "Since r²SCAN puts La's 4f levels too low, the charge of 0 may not be stable at all."]}, "run_times": {"this_property": ["Our DFT code, r²SCAN single point, 4 runs: from 7 s (12 atoms, 64 k-points) to 3.1 min (108 atoms, 1 k-point, charged cell) on 4 vCPUs (Intel Xeon), summing to 5.2 min.", "Our DFT code, HSE06 single point with band energies (12 atoms, 25 k-points, bands at 5 k-points): 49 s on 16 vCPUs (AMD EPYC).", "Our DFT code, r²SCAN single point with band energies, 2 runs (12 atoms, 147 k-points): 11 s (bands at 4 k-points) and 37 s (bands at 19 k-points) on 4 vCPUs.", "Our DFT code, r²SCAN DFPT Γ-point phonons, permittivity and Born charges with their ground state (12 atoms, 64 k-points, further k-points of its own for the field's response): 58 s on 4 vCPUs (AMD EPYC).", "pydefect, finite-size charge corrections, 15 runs: 2 to 6 s each on 4 vCPUs, summing to 44 s.", "Its runs, timed or not, include those on the perfect crystal, and any on an element, but not those behind its hull of competing phases."]}}